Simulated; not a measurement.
{"material": "amorphous Nb₀.₇Er₀.₃O₂.₂ on 4H-SiC", "family": "amorphous insulators on GaN and silicon carbide", "design": {"channel": "4H-SiC", "host": "Nb", "guest": "Er", "share": 0.3, "nitrogen": 0}, "what": "one periodic stack of amorphous Nb₀.₇Er₀.₃O₂.₂ and 4H-SiC(0001), with two interfaces", "formula": "Er9Nb21C120H24O78Si120", "method": "Quenched from the melt with the learned potential PET-MAD, and partly relaxed in r²SCAN (our DFT code) with the channel's inner planes held. The barriers use this stack's line-up, HSE06 edges for the channel, and dielectric-dependent PBE0 edges for the vibrating glass. The channel is two mirrored halves, whose backs are capped with hydrogen and face each other across a gap.", "check_against_measurements": {"summary": "Barriers for holes were compared with 18 photoemission values from three groups, mostly of simple oxides on GaN. A change of insulator within one group's values was 0.63 eV off, against 1.03 eV for predicting no change, but among the metal oxides alone it was hardly better than predicting no change. Barriers for electrons failed the same check (1.6 eV off, no better than no change), and oxynitrides, the interface's own dipole and the other properties are unchecked.", "properties": {"barrier for holes": {"bar": "missed, with an error in a change of 0.63 eV, where 0.5 was allowed and predicting no change gives 1.03", "least_change_taken_as_resolved": "0.65 eV"}}, "failed": {"barrier for electrons": "an error in a change of 1.63 eV, against a bar of 0.50 and 1.60 for predicting no change"}}, "known_limit": "Against 12 measured cases on GaN and SiC, ten of this method's conduction edges were within about 0.8 eV, as often high as low. MgO's was about 3 eV too low, and that of an oxide of Al and Ti 1.5 eV too high. So a change in the barrier for electrons between insulators was no better than predicting none. Where our DFT code holds a lanthanide's 4f shell in the core, it uses pslibrary's PAW files with an added f projector. That projector was set by agreement with VASP, so a repeat in VASP isn't wholly independent.", "caveats": ["The learned potential treated Er as Y. DFT has Er with its 4f shell in the core, so the edges leave out any 4f levels.", "By our own rule, a cell is partly crystallised if its cations' strongest Bragg peak is over half a perfect crystal's. Glassy ones have 0.15 to 0.4 of it, and some lie between.", "The hybrid's gaps of these glasses can miss those of real films by about 2 eV either way. Silica's is 9.9 eV against a measured 8.9 (Afanas'ev and Stesmans, 2000), and MgO's barriers on GaN are 2.3 eV for holes and 0.1 for electrons, against a measured 1.2 and 2.8 (Supardan and colleagues, 2019)."], "quench_ps": 13.8, "partly_crystallised": false, "strongest_bragg_peak_of_the_cations": 0.268, "barriers_ev": {"electrons": -0.776, "holes": 2.822}, "r2scan_gap_at_one_k_point_ev": 1.339, "largest_force_left_ev_angstrom": 0.249, "structure_from_learned_potential": {"lattice_angstrom": [[9.228, 5.328, 0.0], [-9.228, 5.328, 0.0], [0.0, 0.0, 47.023]], "sites_fractional": [["Si", 0.0008, 0.5009, 0.5845], ["Si", 0.1621, 0.8368, 0.5835], ["Si", 0.9951, 0.0009, 0.5816], ["Si", 0.1717, 0.3368, 0.5834], ["Si", 0.333, 0.6632, 0.5845], ["Si", 0.3283, 0.1655, 0.5828], ["Si", 0.5033, 0.5041, 0.5823], ["Si", 0.6652, 0.8341, 0.5815], ["Si", 0.4967, 0.999, 0.5844], ["Si", 0.6627, 0.3346, 0.5833], ["Si", 0.8305, 0.6714, 0.5835], ["Si", 0.8349, 0.1665, 0.5825], ["C", 0.1664, 0.6686, 0.5714], ["C", 0.3325, 0.0005, 0.5699], ["C", 0.164, 0.1675, 0.5691], ["C", 0.3351, 0.5012, 0.5689], ["C", 0.4967, 0.8335, 0.5703], ["C", 0.497, 0.333, 0.5696], ["C", 0.6664, 0.6686, 0.5682], ["C", 0.8307, 0.0008, 0.5682], ["C", 0.6655, 0.1671, 0.571], ["C", 0.8331, 0.5018, 0.5712], ["C", 0.9971, 0.8346, 0.569], ["C", 0.0019, 0.3356, 0.5703], ["Si", 0.1666, 0.6669, 0.5302], ["Si", 0.3333, 0.9999, 0.5296], ["Si", 0.1664, 0.1671, 0.5292], ["Si", 0.3337, 0.5003, 0.5293], ["Si", 0.4988, 0.8331, 0.5298], ["Si", 0.4992, 0.3331, 0.5294], ["Si", 0.6667, 0.6669, 0.5289], ["Si", 0.833, 0.0001, 0.5288], ["Si", 0.6661, 0.1665, 0.5299], ["Si", 0.8335, 0.5005, 0.5301], ["Si", 0.9993, 0.8333, 0.5292], ["Si", 0.0007, 0.334, 0.5298], ["C", 0.1667, 0.5, 0.516], ["C", 0.3333, 0.8333, 0.516], ["C", 0.1667, 1.0, 0.516], ["C", 0.3333, 0.3333, 0.516], ["C", 0.5, 0.6667, 0.516], ["C", 0.5, 0.1667, 0.516], ["C", 0.6667, 0.5, 0.516], ["C", 0.8333, 0.8333, 0.516], ["C", 0.6667, 1.0, 0.516], ["C", 0.8333, 0.3333, 0.516], ["C", 0.0, 0.6667, 0.516], ["C", 0.0, 0.1667, 0.516], ["Si", 0.1667, 0.5, 0.4757], ["Si", 0.3333, 0.8333, 0.4757], ["Si", 0.1667, 1.0, 0.4757], ["Si", 0.3333, 0.3333, 0.4757], ["Si", 0.5, 0.6667, 0.4757], ["Si", 0.5, 0.1667, 0.4757], ["Si", 0.6667, 0.5, 0.4757], ["Si", 0.8333, 0.8333, 0.4757], ["Si", 0.6667, 1.0, 0.4757], ["Si", 0.8333, 0.3333, 0.4757], ["Si", 0.0, 0.6667, 0.4757], ["Si", 0.0, 0.1667, 0.4757], ["C", 0.1667, 0.6667, 0.4623], ["C", 0.3333, 0.0, 0.4623], ["C", 0.1667, 0.1667, 0.4623], ["C", 0.3333, 0.5, 0.4623], ["C", 0.5, 0.8333, 0.4623], ["C", 0.5, 0.3333, 0.4623], ["C", 0.6667, 0.6667, 0.4623], ["C", 0.8333, 0.0, 0.4623], ["C", 0.6667, 0.1667, 0.4623], ["C", 0.8333, 0.5, 0.4623], ["C", 0.0, 0.8333, 0.4623], ["C", 0.0, 0.3333, 0.4623], ["Si", 0.1667, 0.6667, 0.4221], ["Si", 0.3333, 0.0, 0.4221], ["Si", 0.1667, 0.1667, 0.4221], ["Si", 0.3333, 0.5, 0.4221], ["Si", 0.5, 0.8333, 0.4221], ["Si", 0.5, 0.3333, 0.4221], ["Si", 0.6667, 0.6667, 0.4221], ["Si", 0.8333, 0.0, 0.4221], ["Si", 0.6667, 0.1667, 0.4221], ["Si", 0.8333, 0.5, 0.4221], ["Si", 0.0, 0.8333, 0.4221], ["Si", 0.0, 0.3333, 0.4221], ["C", 1.0, 0.5, 0.4089], ["C", 0.1667, 0.8333, 0.4089], ["C", 0.0, 0.0, 0.4089], ["C", 0.1667, 0.3333, 0.4089], ["C", 0.3333, 0.6667, 0.4089], ["C", 0.3333, 0.1667, 0.4089], ["C", 0.5, 0.5, 0.4089], ["C", 0.6667, 0.8333, 0.4089], ["C", 0.5, 1.0, 0.4089], ["C", 0.6667, 0.3333, 0.4089], ["C", 0.8333, 0.6667, 0.4089], ["C", 0.8333, 0.1667, 0.4089], ["Si", 1.0, 0.5, 0.3686], ["Si", 0.1667, 0.8333, 0.3686], ["Si", 0.0, 0.0, 0.3686], ["Si", 0.1667, 0.3333, 0.3686], ["Si", 0.3333, 0.6667, 0.3686], ["Si", 0.3333, 0.1667, 0.3686], ["Si", 0.5, 0.5, 0.3686], ["Si", 0.6667, 0.8333, 0.3686], ["Si", 0.5, 1.0, 0.3686], ["Si", 0.6667, 0.3333, 0.3686], ["Si", 0.8333, 0.6667, 0.3686], ["Si", 0.8333, 0.1667, 0.3686], ["C", 0.1667, 0.6667, 0.3552], ["C", 0.3333, 0.0, 0.3552], ["C", 0.1667, 0.1667, 0.3552], ["C", 0.3333, 0.5, 0.3552], ["C", 0.5, 0.8333, 0.3552], ["C", 0.5, 0.3333, 0.3552], ["C", 0.6667, 0.6667, 0.3552], ["C", 0.8333, 0.0, 0.3552], ["C", 0.6667, 0.1667, 0.3552], ["C", 0.8333, 0.5, 0.3552], ["C", 0.0, 0.8333, 0.3552], ["C", 0.0, 0.3333, 0.3552], ["H", 0.1667, 0.6667, 0.3324], ["H", 0.3333, 0.0, 0.3324], ["H", 0.1667, 0.1667, 0.3324], ["H", 0.3333, 0.5, 0.3324], ["H", 0.5, 0.8333, 0.3324], ["H", 0.5, 0.3333, 0.3324], ["H", 0.6667, 0.6667, 0.3324], ["H", 0.8333, 0.0, 0.3324], ["H", 0.6667, 0.1667, 0.3324], ["H", 0.8333, 0.5, 0.3324], ["H", 0.0, 0.8333, 0.3324], ["H", 0.0, 0.3333, 0.3324], ["Si", 0.0035, 0.503, 0.9989], ["Si", 0.1648, 0.8349, 0.9986], ["Si", 0.9974, 0.0008, 0.9997], ["Si", 0.1669, 0.3337, 0.9992], ["Si", 0.3355, 0.6708, 0.9996], ["Si", 0.3371, 0.1718, 0.9995], ["Si", 0.5026, 0.5038, 0.0002], ["Si", 0.6621, 0.8372, 0.0015], ["Si", 0.4966, 0.9997, 0.9984], ["Si", 0.6666, 0.3323, 0.0005], ["Si", 0.8326, 0.6689, 0.0008], ["Si", 0.8346, 0.1667, 0.0003], ["C", 0.1667, 0.6694, 0.0128], ["C", 0.3312, 0.0016, 0.0127], ["C", 0.1667, 0.1677, 0.0125], ["C", 0.3338, 0.5004, 0.0125], ["C", 0.4969, 0.8362, 0.0142], ["C", 0.5024, 0.3369, 0.0136], ["C", 0.6662, 0.6691, 0.0138], ["C", 0.8335, 0.0016, 0.0142], ["C", 0.6665, 0.1659, 0.0125], ["C", 0.8345, 0.5007, 0.0126], ["C", 0.9996, 0.8353, 0.0131], ["C", 0.0015, 0.3358, 0.0128], ["Si", 0.1668, 0.6675, 0.0531], ["Si", 0.3327, 0.9998, 0.0529], ["Si", 0.1666, 0.1667, 0.0531], ["Si", 0.3333, 0.4999, 0.0531], ["Si", 0.499, 0.8341, 0.0536], ["Si", 0.5003, 0.3339, 0.0536], ["Si", 0.6663, 0.6668, 0.0537], ["Si", 0.8336, 0.0004, 0.0538], ["Si", 0.6664, 0.166, 0.0531], ["Si", 0.8338, 0.5, 0.0533], ["Si", 0.0003, 0.834, 0.0534], ["Si", 0.0005, 0.334, 0.0532], ["C", 0.1667, 0.5, 0.0668], ["C", 0.3333, 0.8333, 0.0668], ["C", 0.1667, 1.0, 0.0668], ["C", 0.3333, 0.3333, 0.0668], ["C", 0.5, 0.6667, 0.0668], ["C", 0.5, 0.1667, 0.0668], ["C", 0.6667, 0.5, 0.0668], ["C", 0.8333, 0.8333, 0.0668], ["C", 0.6667, 1.0, 0.0668], ["C", 0.8333, 0.3333, 0.0668], ["C", 0.0, 0.6667, 0.0668], ["C", 0.0, 0.1667, 0.0668], ["Si", 0.1667, 0.5, 0.1071], ["Si", 0.3333, 0.8333, 0.1071], ["Si", 0.1667, 1.0, 0.1071], ["Si", 0.3333, 0.3333, 0.1071], ["Si", 0.5, 0.6667, 0.1071], ["Si", 0.5, 0.1667, 0.1071], ["Si", 0.6667, 0.5, 0.1071], ["Si", 0.8333, 0.8333, 0.1071], ["Si", 0.6667, 1.0, 0.1071], ["Si", 0.8333, 0.3333, 0.1071], ["Si", 0.0, 0.6667, 0.1071], ["Si", 0.0, 0.1667, 0.1071], ["C", 0.1667, 0.6667, 0.1205], ["C", 0.3333, 0.0, 0.1205], ["C", 0.1667, 0.1667, 0.1205], ["C", 0.3333, 0.5, 0.1205], ["C", 0.5, 0.8333, 0.1205], ["C", 0.5, 0.3333, 0.1205], ["C", 0.6667, 0.6667, 0.1205], ["C", 0.8333, 0.0, 0.1205], ["C", 0.6667, 0.1667, 0.1205], ["C", 0.8333, 0.5, 0.1205], ["C", 0.0, 0.8333, 0.1205], ["C", 0.0, 0.3333, 0.1205], ["Si", 0.1667, 0.6667, 0.1606], ["Si", 0.3333, 0.0, 0.1606], ["Si", 0.1667, 0.1667, 0.1606], ["Si", 0.3333, 0.5, 0.1606], ["Si", 0.5, 0.8333, 0.1606], ["Si", 0.5, 0.3333, 0.1606], ["Si", 0.6667, 0.6667, 0.1606], ["Si", 0.8333, 0.0, 0.1606], ["Si", 0.6667, 0.1667, 0.1606], ["Si", 0.8333, 0.5, 0.1606], ["Si", 0.0, 0.8333, 0.1606], ["Si", 0.0, 0.3333, 0.1606], ["C", 1.0, 0.5, 0.1739], ["C", 0.1667, 0.8333, 0.1739], ["C", 0.0, 0.0, 0.1739], ["C", 0.1667, 0.3333, 0.1739], ["C", 0.3333, 0.6667, 0.1739], ["C", 0.3333, 0.1667, 0.1739], ["C", 0.5, 0.5, 0.1739], ["C", 0.6667, 0.8333, 0.1739], ["C", 0.5, 1.0, 0.1739], ["C", 0.6667, 0.3333, 0.1739], ["C", 0.8333, 0.6667, 0.1739], ["C", 0.8333, 0.1667, 0.1739], ["Si", 1.0, 0.5, 0.2142], ["Si", 0.1667, 0.8333, 0.2142], ["Si", 0.0, 0.0, 0.2142], ["Si", 0.1667, 0.3333, 0.2142], ["Si", 0.3333, 0.6667, 0.2142], ["Si", 0.3333, 0.1667, 0.2142], ["Si", 0.5, 0.5, 0.2142], ["Si", 0.6667, 0.8333, 0.2142], ["Si", 0.5, 1.0, 0.2142], ["Si", 0.6667, 0.3333, 0.2142], ["Si", 0.8333, 0.6667, 0.2142], ["Si", 0.8333, 0.1667, 0.2142], ["C", 0.1667, 0.6667, 0.2276], ["C", 0.3333, 0.0, 0.2276], ["C", 0.1667, 0.1667, 0.2276], ["C", 0.3333, 0.5, 0.2276], ["C", 0.5, 0.8333, 0.2276], ["C", 0.5, 0.3333, 0.2276], ["C", 0.6667, 0.6667, 0.2276], ["C", 0.8333, 0.0, 0.2276], ["C", 0.6667, 0.1667, 0.2276], ["C", 0.8333, 0.5, 0.2276], ["C", 0.0, 0.8333, 0.2276], ["C", 0.0, 0.3333, 0.2276], ["H", 0.1667, 0.6667, 0.2503], ["H", 0.3333, 0.0, 0.2503], ["H", 0.1667, 0.1667, 0.2503], ["H", 0.3333, 0.5, 0.2503], ["H", 0.5, 0.8333, 0.2503], ["H", 0.5, 0.3333, 0.2503], ["H", 0.6667, 0.6667, 0.2503], ["H", 0.8333, 0.0, 0.2503], ["H", 0.6667, 0.1667, 0.2503], ["H", 0.8333, 0.5, 0.2503], ["H", 0.0, 0.8333, 0.2503], ["H", 0.0, 0.3333, 0.2503], ["O", 0.0278, 0.2102, 0.8661], ["O", 0.3366, 0.6655, 0.9656], ["O", 0.8179, 0.8895, 0.6651], ["Nb", 0.6978, 0.7214, 0.6454], ["O", 0.9504, 0.2666, 0.6686], ["O", 0.8179, 0.6838, 0.6177], ["O", 0.3067, 0.016, 0.6652], ["O", 0.3553, 0.1892, 0.9649], ["O", 0.6458, 0.335, 0.6179], ["O", 0.5583, 0.0863, 0.8311], ["O", 0.9983, 0.7138, 0.8522], ["Nb", 0.8955, 0.0877, 0.6502], ["O", 0.9908, 0.0068, 0.6165], ["O", 0.5193, 0.5177, 0.6169], ["Nb", 0.679, 0.2707, 0.8166], ["O", 0.1384, 0.0438, 0.858], ["Er", 0.7754, 0.5909, 0.8698], ["Nb", 0.8995, 0.2805, 0.8729], ["O", 0.3054, 0.15, 0.6173], ["O", 0.221, 0.4815, 0.6742], ["O", 0.361, 0.8255, 0.7783], ["O", 0.8551, 0.2976, 0.8352], ["Nb", 0.993, 0.9861, 0.8844], ["O", 0.9369, 0.4779, 0.8807], ["Nb", 0.5115, 0.014, 0.6602], ["Nb", 0.3444, 0.4942, 0.645], ["O", 0.2299, 0.994, 0.7207], ["O", 0.5442, 0.7772, 0.8461], ["O", 0.6498, 0.6841, 0.9024], ["Nb", 0.9888, 0.1678, 0.9387], ["O", 0.0135, 0.5114, 0.9637], ["O", 0.1664, 0.6879, 0.907], ["Nb", 0.5017, 0.9813, 0.8705], ["O", 0.4153, 0.0493, 0.8926], ["O", 0.0048, 0.3185, 0.9154], ["Nb", 0.9214, 0.2472, 0.7616], ["O", 0.859, 0.0151, 0.9136], ["O", 0.6911, 0.5655, 0.6681], ["Nb", 0.5657, 0.9105, 0.7571], ["O", 0.5104, 0.6619, 0.661], ["Er", 0.2021, 0.5246, 0.935], ["O", 0.6147, 0.8554, 0.7936], ["Nb", 0.1274, 0.6642, 0.8659], ["O", 0.4426, 0.2978, 0.9119], ["O", 0.825, 0.8797, 0.8592], ["O", 0.3253, 0.2833, 0.8312], ["Nb", 0.5953, 0.3765, 0.6542], ["O", 0.3828, 0.8526, 0.684], ["O", 0.0813, 0.1153, 0.6626], ["O", 0.3343, 0.6399, 0.6186], ["O", 0.5646, 0.2039, 0.6726], ["O", 0.8467, 0.159, 0.6169], ["Er", 0.9757, 0.6481, 0.9345], ["O", 0.5163, 0.5053, 0.9642], ["O", 0.6886, 0.0323, 0.6648], ["Nb", 0.2923, 0.9399, 0.7544], ["O", 0.6721, 0.8367, 0.6159], ["O", 0.0987, 0.6268, 0.6848], ["O", 0.7405, 0.5113, 0.9171], ["O", 0.0081, 0.4968, 0.6198], ["Nb", 0.4974, 0.6682, 0.8824], ["Er", 0.2861, 0.2943, 0.878], ["Nb", 0.1543, 0.0089, 0.6426], ["O", 0.4836, 0.0018, 0.9642], ["O", 0.7972, 0.2941, 0.7822], ["O", 0.985, 0.0036, 0.9646], ["O", 0.2218, 0.0071, 0.7825], ["O", 0.0399, 0.2203, 0.7852], ["O", 0.493, 0.8355, 0.8966], ["O", 0.6663, 0.3937, 0.8442], ["Er", 0.3324, 0.0153, 0.9382], ["O", 0.9594, 0.819, 0.9058], ["Er", 0.1297, 0.1026, 0.8102], ["O", 0.0458, 0.8439, 0.6709], ["Er", 0.3641, 0.7046, 0.8146], ["O", 0.3224, 0.5129, 0.8972], ["O", 0.8171, 0.4261, 0.6653], ["Nb", 0.1925, 0.8483, 0.692], ["O", 0.1473, 0.8551, 0.6174], ["O", 0.8547, 0.1684, 0.9654], ["O", 0.7118, 0.1276, 0.8802], ["O", 0.9052, 0.9336, 0.8034], ["Er", 0.779, 0.8125, 0.9391], ["Nb", 0.7367, 0.8258, 0.8215], ["O", 0.4288, 0.5423, 0.8011], ["O", 0.4903, 0.9962, 0.6198], ["Nb", 0.9933, 0.4597, 0.6596], ["O", 0.8334, 0.6734, 0.9659], ["O", 0.1956, 0.351, 0.618], ["O", 0.133, 0.1364, 0.9118], ["O", 0.156, 0.3261, 0.9635], ["O", 0.7682, 0.0578, 0.7483], ["O", 0.505, 0.5078, 0.8604], ["O", 0.4846, 0.7569, 0.7341], ["O", 0.6542, 0.8421, 0.9677], ["O", 0.415, 0.3642, 0.661], ["O", 0.0499, 0.395, 0.7377], ["Nb", 0.5737, 0.4018, 0.9393], ["Nb", 0.5032, 0.4426, 0.8191], ["O", 0.4957, 0.0424, 0.7472], ["O", 0.56, 0.3341, 0.795], ["O", 0.1545, 0.8349, 0.9633], ["O", 0.3197, 0.8319, 0.8519], ["O", 0.6583, 0.3288, 0.965], ["Er", 0.2413, 0.5901, 0.7159], ["O", 0.7082, 0.6407, 0.8218], ["O", 0.1741, 0.5565, 0.8416], ["O", 0.1935, 0.7559, 0.7322]]}, "structure_after_r2scan": {"lattice_angstrom": [[9.228, 5.328, 0.0], [-9.228, 5.328, 0.0], [0.0, 0.0, 47.023]], "sites_fractional": [["Si", 0.0006, 0.4986, 0.5844], ["Si", 0.1623, 0.834, 0.5833], ["Si", 0.9964, 0.9992, 0.5815], ["Si", 0.1719, 0.3348, 0.5831], ["Si", 0.3337, 0.6613, 0.5844], ["Si", 0.3286, 0.1628, 0.5828], ["Si", 0.5037, 0.5027, 0.5819], ["Si", 0.6663, 0.8324, 0.5816], ["Si", 0.4981, 0.9973, 0.5842], ["Si", 0.6635, 0.3329, 0.5832], ["Si", 0.8311, 0.669, 0.583], ["Si", 0.8359, 0.1646, 0.5824], ["C", 0.1668, 0.6666, 0.5715], ["C", 0.3331, 0.9984, 0.5701], ["C", 0.165, 0.1658, 0.5692], ["C", 0.3354, 0.4998, 0.5688], ["C", 0.4977, 0.8318, 0.5705], ["C", 0.4971, 0.331, 0.5699], ["C", 0.6671, 0.6672, 0.5681], ["C", 0.8317, 0.999, 0.5683], ["C", 0.6665, 0.1659, 0.5711], ["C", 0.8334, 0.5, 0.5711], ["C", 0.9978, 0.8329, 0.569], ["C", 0.0022, 0.334, 0.5703], ["Si", 0.1668, 0.6666, 0.5302], ["Si", 0.3333, 0.9995, 0.5296], ["Si", 0.1665, 0.1668, 0.5292], ["Si", 0.3337, 0.5001, 0.5292], ["Si", 0.499, 0.8327, 0.5298], ["Si", 0.499, 0.3326, 0.5295], ["Si", 0.6668, 0.6669, 0.5288], ["Si", 0.8331, 0.9996, 0.5288], ["Si", 0.6664, 0.1663, 0.5299], ["Si", 0.8336, 0.5001, 0.53], ["Si", 0.9993, 0.8331, 0.5292], ["Si", 0.0007, 0.3337, 0.5297], ["C", 0.1667, 0.5, 0.516], ["C", 0.3333, 0.8333, 0.516], ["C", 0.1667, 1.0, 0.516], ["C", 0.3333, 0.3333, 0.516], ["C", 0.5, 0.6667, 0.516], ["C", 0.5, 0.1667, 0.516], ["C", 0.6667, 0.5, 0.516], ["C", 0.8333, 0.8333, 0.516], ["C", 0.6667, 1.0, 0.516], ["C", 0.8333, 0.3333, 0.516], ["C", 0.0, 0.6667, 0.516], ["C", 0.0, 0.1667, 0.516], ["Si", 0.1667, 0.5, 0.4757], ["Si", 0.3333, 0.8333, 0.4757], ["Si", 0.1667, 1.0, 0.4757], ["Si", 0.3333, 0.3333, 0.4757], ["Si", 0.5, 0.6667, 0.4757], ["Si", 0.5, 0.1667, 0.4757], ["Si", 0.6667, 0.5, 0.4757], ["Si", 0.8333, 0.8333, 0.4757], ["Si", 0.6667, 1.0, 0.4757], ["Si", 0.8333, 0.3333, 0.4757], ["Si", 0.0, 0.6667, 0.4757], ["Si", 0.0, 0.1667, 0.4757], ["C", 0.1667, 0.6667, 0.4623], ["C", 0.3333, 0.0, 0.4623], ["C", 0.1667, 0.1667, 0.4623], ["C", 0.3333, 0.5, 0.4623], ["C", 0.5, 0.8333, 0.4623], ["C", 0.5, 0.3333, 0.4623], ["C", 0.6667, 0.6667, 0.4623], ["C", 0.8333, 0.0, 0.4623], ["C", 0.6667, 0.1667, 0.4623], ["C", 0.8333, 0.5, 0.4623], ["C", 0.0, 0.8333, 0.4623], ["C", 0.0, 0.3333, 0.4623], ["Si", 0.1667, 0.6667, 0.4221], ["Si", 0.3333, 0.0, 0.4221], ["Si", 0.1667, 0.1667, 0.4221], ["Si", 0.3333, 0.5, 0.4221], ["Si", 0.5, 0.8333, 0.4221], ["Si", 0.5, 0.3333, 0.4221], ["Si", 0.6667, 0.6667, 0.4221], ["Si", 0.8333, 0.0, 0.4221], ["Si", 0.6667, 0.1667, 0.4221], ["Si", 0.8333, 0.5, 0.4221], ["Si", 0.0, 0.8333, 0.4221], ["Si", 0.0, 0.3333, 0.4221], ["C", 1.0, 0.5, 0.4089], ["C", 0.1667, 0.8333, 0.4089], ["C", 0.0, 0.0, 0.4089], ["C", 0.1667, 0.3333, 0.4089], ["C", 0.3333, 0.6667, 0.4089], ["C", 0.3333, 0.1667, 0.4089], ["C", 0.5, 0.5, 0.4089], ["C", 0.6667, 0.8333, 0.4089], ["C", 0.5, 1.0, 0.4089], ["C", 0.6667, 0.3333, 0.4089], ["C", 0.8333, 0.6667, 0.4089], ["C", 0.8333, 0.1667, 0.4089], ["Si", 1.0, 0.5, 0.3686], ["Si", 0.1667, 0.8333, 0.3686], ["Si", 0.0, 0.0, 0.3686], ["Si", 0.1667, 0.3333, 0.3686], ["Si", 0.3333, 0.6667, 0.3686], ["Si", 0.3333, 0.1667, 0.3686], ["Si", 0.5, 0.5, 0.3686], ["Si", 0.6667, 0.8333, 0.3686], ["Si", 0.5, 1.0, 0.3686], ["Si", 0.6667, 0.3333, 0.3686], ["Si", 0.8333, 0.6667, 0.3686], ["Si", 0.8333, 0.1667, 0.3686], ["C", 0.1667, 0.6667, 0.3552], ["C", 0.3333, 0.0, 0.3552], ["C", 0.1667, 0.1667, 0.3552], ["C", 0.3333, 0.5, 0.3552], ["C", 0.5, 0.8333, 0.3552], ["C", 0.5, 0.3333, 0.3552], ["C", 0.6667, 0.6667, 0.3552], ["C", 0.8333, 0.0, 0.3552], ["C", 0.6667, 0.1667, 0.3552], ["C", 0.8333, 0.5, 0.3552], ["C", 0.0, 0.8333, 0.3552], ["C", 0.0, 0.3333, 0.3552], ["H", 0.1667, 0.6667, 0.3324], ["H", 0.3333, 0.0, 0.3324], ["H", 0.1667, 0.1667, 0.3324], ["H", 0.3333, 0.5, 0.3324], ["H", 0.5, 0.8333, 0.3324], ["H", 0.5, 0.3333, 0.3324], ["H", 0.6667, 0.6667, 0.3324], ["H", 0.8333, 0.0, 0.3324], ["H", 0.6667, 0.1667, 0.3324], ["H", 0.8333, 0.5, 0.3324], ["H", 0.0, 0.8333, 0.3324], ["H", 0.0, 0.3333, 0.3324], ["Si", 0.0051, 0.5017, 0.9988], ["Si", 0.1673, 0.8346, 0.9991], ["Si", 0.9977, 0.9994, 0.0004], ["Si", 0.1676, 0.3321, 0.9999], ["Si", 0.3358, 0.6686, 0.9993], ["Si", 0.3335, 0.1679, 0.0002], ["Si", 0.5025, 0.5004, 0.9999], ["Si", 0.6628, 0.8349, 0.0011], ["Si", 0.4976, 0.9994, 0.9986], ["Si", 0.6658, 0.3329, 0.0], ["Si", 0.8316, 0.6661, 0.0002], ["Si", 0.8352, 0.166, 0.0003], ["C", 0.1679, 0.6683, 0.0127], ["C", 0.3322, 0.0002, 0.0132], ["C", 0.1654, 0.166, 0.0132], ["C", 0.3344, 0.4992, 0.0124], ["C", 0.4978, 0.8347, 0.0137], ["C", 0.5011, 0.334, 0.0136], ["C", 0.6666, 0.6673, 0.0135], ["C", 0.8329, 0.0004, 0.014], ["C", 0.6676, 0.1667, 0.012], ["C", 0.8353, 0.4998, 0.0121], ["C", 0.9994, 0.833, 0.0126], ["C", 0.0017, 0.3346, 0.0128], ["Si", 0.1671, 0.6673, 0.0531], ["Si", 0.3329, 0.9994, 0.0532], ["Si", 0.1662, 0.1664, 0.0535], ["Si", 0.3336, 0.4997, 0.0532], ["Si", 0.499, 0.8337, 0.0534], ["Si", 0.5002, 0.3335, 0.0536], ["Si", 0.6665, 0.6665, 0.0536], ["Si", 0.8333, 0.0001, 0.0538], ["Si", 0.6666, 0.1663, 0.053], ["Si", 0.8339, 0.4999, 0.0531], ["Si", 0.0, 0.8333, 0.0533], ["Si", 0.0004, 0.3337, 0.0533], ["C", 0.1667, 0.5, 0.0668], ["C", 0.3333, 0.8333, 0.0668], ["C", 0.1667, 1.0, 0.0668], ["C", 0.3333, 0.3333, 0.0668], ["C", 0.5, 0.6667, 0.0668], ["C", 0.5, 0.1667, 0.0668], ["C", 0.6667, 0.5, 0.0668], ["C", 0.8333, 0.8333, 0.0668], ["C", 0.6667, 1.0, 0.0668], ["C", 0.8333, 0.3333, 0.0668], ["C", 0.0, 0.6667, 0.0668], ["C", 0.0, 0.1667, 0.0668], ["Si", 0.1667, 0.5, 0.1071], ["Si", 0.3333, 0.8333, 0.1071], ["Si", 0.1667, 1.0, 0.1071], ["Si", 0.3333, 0.3333, 0.1071], ["Si", 0.5, 0.6667, 0.1071], ["Si", 0.5, 0.1667, 0.1071], ["Si", 0.6667, 0.5, 0.1071], ["Si", 0.8333, 0.8333, 0.1071], ["Si", 0.6667, 1.0, 0.1071], ["Si", 0.8333, 0.3333, 0.1071], ["Si", 0.0, 0.6667, 0.1071], ["Si", 0.0, 0.1667, 0.1071], ["C", 0.1667, 0.6667, 0.1205], ["C", 0.3333, 0.0, 0.1205], ["C", 0.1667, 0.1667, 0.1205], ["C", 0.3333, 0.5, 0.1205], ["C", 0.5, 0.8333, 0.1205], ["C", 0.5, 0.3333, 0.1205], ["C", 0.6667, 0.6667, 0.1205], ["C", 0.8333, 0.0, 0.1205], ["C", 0.6667, 0.1667, 0.1205], ["C", 0.8333, 0.5, 0.1205], ["C", 0.0, 0.8333, 0.1205], ["C", 0.0, 0.3333, 0.1205], ["Si", 0.1667, 0.6667, 0.1606], ["Si", 0.3333, 0.0, 0.1606], ["Si", 0.1667, 0.1667, 0.1606], ["Si", 0.3333, 0.5, 0.1606], ["Si", 0.5, 0.8333, 0.1606], ["Si", 0.5, 0.3333, 0.1606], ["Si", 0.6667, 0.6667, 0.1606], ["Si", 0.8333, 0.0, 0.1606], ["Si", 0.6667, 0.1667, 0.1606], ["Si", 0.8333, 0.5, 0.1606], ["Si", 0.0, 0.8333, 0.1606], ["Si", 0.0, 0.3333, 0.1606], ["C", 1.0, 0.5, 0.1739], ["C", 0.1667, 0.8333, 0.1739], ["C", 0.0, 0.0, 0.1739], ["C", 0.1667, 0.3333, 0.1739], ["C", 0.3333, 0.6667, 0.1739], ["C", 0.3333, 0.1667, 0.1739], ["C", 0.5, 0.5, 0.1739], ["C", 0.6667, 0.8333, 0.1739], ["C", 0.5, 1.0, 0.1739], ["C", 0.6667, 0.3333, 0.1739], ["C", 0.8333, 0.6667, 0.1739], ["C", 0.8333, 0.1667, 0.1739], ["Si", 1.0, 0.5, 0.2142], ["Si", 0.1667, 0.8333, 0.2142], ["Si", 0.0, 0.0, 0.2142], ["Si", 0.1667, 0.3333, 0.2142], ["Si", 0.3333, 0.6667, 0.2142], ["Si", 0.3333, 0.1667, 0.2142], ["Si", 0.5, 0.5, 0.2142], ["Si", 0.6667, 0.8333, 0.2142], ["Si", 0.5, 1.0, 0.2142], ["Si", 0.6667, 0.3333, 0.2142], ["Si", 0.8333, 0.6667, 0.2142], ["Si", 0.8333, 0.1667, 0.2142], ["C", 0.1667, 0.6667, 0.2276], ["C", 0.3333, 0.0, 0.2276], ["C", 0.1667, 0.1667, 0.2276], ["C", 0.3333, 0.5, 0.2276], ["C", 0.5, 0.8333, 0.2276], ["C", 0.5, 0.3333, 0.2276], ["C", 0.6667, 0.6667, 0.2276], ["C", 0.8333, 0.0, 0.2276], ["C", 0.6667, 0.1667, 0.2276], ["C", 0.8333, 0.5, 0.2276], ["C", 0.0, 0.8333, 0.2276], ["C", 0.0, 0.3333, 0.2276], ["H", 0.1667, 0.6667, 0.2503], ["H", 0.3333, 0.0, 0.2503], ["H", 0.1667, 0.1667, 0.2503], ["H", 0.3333, 0.5, 0.2503], ["H", 0.5, 0.8333, 0.2503], ["H", 0.5, 0.3333, 0.2503], ["H", 0.6667, 0.6667, 0.2503], ["H", 0.8333, 0.0, 0.2503], ["H", 0.6667, 0.1667, 0.2503], ["H", 0.8333, 0.5, 0.2503], ["H", 0.0, 0.8333, 0.2503], ["H", 0.0, 0.3333, 0.2503], ["O", 0.0313, 0.1822, 0.8658], ["O", 0.3347, 0.6604, 0.9651], ["O", 0.8225, 0.881, 0.6648], ["Nb", 0.6996, 0.7142, 0.6449], ["O", 0.9577, 0.2598, 0.6675], ["O", 0.8196, 0.6796, 0.6175], ["O", 0.3117, 0.003, 0.665], ["O", 0.3342, 0.1731, 0.966], ["O", 0.6477, 0.3327, 0.6181], ["O", 0.5606, 0.0538, 0.8323], ["O", 0.017, 0.6993, 0.853], ["Nb", 0.8994, 0.0791, 0.6492], ["O", 0.9936, 0.0025, 0.6167], ["O", 0.5204, 0.5175, 0.6167], ["Nb", 0.6838, 0.2328, 0.8158], ["O", 0.1505, 0.026, 0.8589], ["Er", 0.7974, 0.5546, 0.8678], ["Nb", 0.9044, 0.2516, 0.8732], ["O", 0.3058, 0.1438, 0.6176], ["O", 0.2255, 0.4742, 0.6743], ["O", 0.3748, 0.7994, 0.7798], ["O", 0.8513, 0.2482, 0.8349], ["Nb", 0.0065, 0.9766, 0.8853], ["O", 0.9438, 0.4489, 0.8745], ["Nb", 0.5164, 0.0058, 0.6599], ["Nb", 0.3472, 0.4901, 0.6441], ["O", 0.256, 0.9834, 0.7229], ["O", 0.5565, 0.7441, 0.8477], ["O", 0.63, 0.6352, 0.9137], ["Nb", 0.9949, 0.1642, 0.9399], ["O", 0.0205, 0.5088, 0.9635], ["O", 0.1589, 0.6535, 0.9065], ["Nb", 0.5076, 0.9589, 0.873], ["O", 0.4163, 0.0262, 0.8942], ["O", 0.014, 0.3102, 0.9142], ["Nb", 0.9341, 0.2188, 0.7617], ["O", 0.871, 0.0122, 0.9135], ["O", 0.6928, 0.5558, 0.6676], ["Nb", 0.5785, 0.8821, 0.7583], ["O", 0.5132, 0.6542, 0.6613], ["Er", 0.2066, 0.5144, 0.9352], ["O", 0.6286, 0.8255, 0.7951], ["Nb", 0.1402, 0.6395, 0.865], ["O", 0.4693, 0.3049, 0.9136], ["O", 0.8237, 0.8375, 0.8642], ["O", 0.3405, 0.2662, 0.8343], ["Nb", 0.5949, 0.3667, 0.6544], ["O", 0.3909, 0.8431, 0.6842], ["O", 0.0843, 0.105, 0.6631], ["O", 0.3352, 0.6365, 0.6188], ["O", 0.5674, 0.1951, 0.673], ["O", 0.8493, 0.1543, 0.6168], ["Er", 0.9953, 0.6576, 0.9363], ["O", 0.5154, 0.4979, 0.9646], ["O", 0.6941, 0.0252, 0.6644], ["Nb", 0.3068, 0.9174, 0.7564], ["O", 0.6743, 0.8329, 0.6162], ["O", 0.1063, 0.6177, 0.6861], ["O", 0.782, 0.5112, 0.9141], ["O", 0.0072, 0.4924, 0.6198], ["Nb", 0.5135, 0.6411, 0.885], ["Er", 0.3051, 0.2785, 0.8803], ["Nb", 0.159, 0.0011, 0.6428], ["O", 0.4871, 0.0044, 0.9644], ["O", 0.8048, 0.2607, 0.782], ["O", 0.9862, 0.0008, 0.9649], ["O", 0.2326, 0.9827, 0.7846], ["O", 0.0541, 0.1939, 0.7854], ["O", 0.5115, 0.8136, 0.8973], ["O", 0.6791, 0.3623, 0.8431], ["Er", 0.3386, 0.0224, 0.9397], ["O", 0.9842, 0.8276, 0.9099], ["Er", 0.1483, 0.086, 0.8115], ["O", 0.0555, 0.8382, 0.6732], ["Er", 0.3835, 0.6828, 0.8159], ["O", 0.3274, 0.4943, 0.8957], ["O", 0.8239, 0.4186, 0.6669], ["Nb", 0.2032, 0.8381, 0.693], ["O", 0.1464, 0.8488, 0.6175], ["O", 0.8587, 0.1674, 0.965], ["O", 0.7124, 0.1064, 0.8814], ["O", 0.9235, 0.9207, 0.8107], ["Er", 0.7887, 0.8172, 0.9394], ["Nb", 0.7477, 0.7977, 0.8245], ["O", 0.4462, 0.5183, 0.8034], ["O", 0.4939, 0.993, 0.6198], ["Nb", 0.9977, 0.4524, 0.6593], ["O", 0.829, 0.6645, 0.9645], ["O", 0.1968, 0.3471, 0.6178], ["O", 0.1469, 0.1325, 0.9122], ["O", 0.1576, 0.3224, 0.9638], ["O", 0.7818, 0.0286, 0.749], ["O", 0.5352, 0.4899, 0.8636], ["O", 0.4904, 0.7317, 0.7347], ["O", 0.66, 0.8398, 0.9671], ["O", 0.4155, 0.355, 0.6599], ["O", 0.0596, 0.3705, 0.7383], ["Nb", 0.6083, 0.436, 0.9373], ["Nb", 0.521, 0.4174, 0.8205], ["O", 0.5123, 0.018, 0.7499], ["O", 0.5619, 0.3029, 0.7955], ["O", 0.1622, 0.8366, 0.9635], ["O", 0.3348, 0.8051, 0.853], ["O", 0.6596, 0.3402, 0.9644], ["Er", 0.2427, 0.5721, 0.7158], ["O", 0.7264, 0.6148, 0.8225], ["O", 0.1855, 0.5359, 0.8393], ["O", 0.2042, 0.7386, 0.7336]]}, "definitions": "The barrier for holes is the channel's valence edge less the insulator's, and that for electrons is the insulator's conduction edge less the channel's. By our own rule, the glass's valence edge passes over one filled level for every 20 anions, which in oxides usually puts it 0.2 to 0.7 eV under the highest, and with nitrogen can put it further. Its conduction edge passes over up to as many empty levels that are spread over fewer than ten atoms.", "run_times": ["r²SCAN and HSE06 on the channel's crystal in our DFT code (8 atoms): 8 s on 16 vCPUs (Intel Xeon).", "melt, quench and vibrations of the glass with PET-MAD, 6 runs (96 atoms): 1,705 to 2,179 s each on 4 vCPUs (AMD EPYC).", "r²SCAN relaxation of the glass in our DFT code, 6 runs (96 atoms): 264 to 790 s each on 16 vCPUs (AMD EPYC).", "levels of the glass in our DFT code, once with HSE06 and twice with dielectric-dependent PBE0, 6 runs (96 atoms): 231 to 431 s each on 16 vCPUs (AMD EPYC).", "melt and quench of the insulator on the channel with PET-MAD, 10 runs (276 atoms): 1,157 to 3,729 s each on 16 vCPUs (AMD EPYC).", "r²SCAN relaxation of the stack in our DFT code, 10 runs (372 atoms): 240 to 647 s each on 16 vCPUs (AMD EPYC, Intel Xeon)."]}